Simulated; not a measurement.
{"material": "amorphous Al₀.₇Si₀.₃O₁.₆₅ on GaN", "family": "amorphous insulators on GaN and silicon carbide", "design": {"channel": "GaN", "host": "Al", "guest": "Si", "share": 0.3, "nitrogen": 0}, "what": "one periodic stack of amorphous Al₀.₇Si₀.₃O₁.₆₅ and GaN(0001), with two interfaces", "formula": "Al34Ga120H18N120O88Si14", "method": "Quenched from the melt with the learned potential PET-MAD, and partly relaxed in r²SCAN with the channel's inner planes held. The barriers use this stack's line-up, HSE06 edges for the channel, and dielectric-dependent PBE0 edges for the vibrating glass. The channel is two mirrored halves, whose backs are capped with hydrogen and face each other across a gap.", "check_against_measurements": {"summary": "Barriers for holes were compared with 18 photoemission values from three groups, mostly of simple oxides on GaN. A change of insulator within one group's values was 0.63 eV off, against 1.03 eV for predicting no change, but among the metal oxides alone it was hardly better than predicting no change. Barriers for electrons failed the same check (1.6 eV off, no better than no change), and oxynitrides, the interface's own dipole and the other properties are unchecked.", "properties": {"barrier for holes": {"bar": "missed, with an error in a change of 0.63 eV, where 0.5 was allowed and predicting no change gives 1.03", "least_change_taken_as_resolved": "0.65 eV"}}, "failed": {"barrier for electrons": "an error in a change of 1.63 eV, against a bar of 0.50 and 1.60 for predicting no change"}}, "known_limit": "Against 12 measured cases on GaN and SiC, ten of this method's conduction edges were within about 0.8 eV, as often high as low. MgO's was about 3 eV too low, and that of an oxide of Al and Ti 1.5 eV too high. So a change in the barrier for electrons between insulators was no better than predicting none.", "caveats": ["By our own rule, a cell is partly crystallised if its cations' strongest Bragg peak is over half a perfect crystal's. Glassy ones have 0.15 to 0.4 of it, and some lie between.", "The hybrid's gaps of these glasses can miss those of real films by about 2 eV either way. Silica's is 9.9 eV against a measured 8.9 (Afanas'ev and Stesmans, 2000), and MgO's barriers on GaN are 2.3 eV for holes and 0.1 for electrons, against a measured 1.2 and 2.8 (Supardan and colleagues, 2019)."], "against_photoemission": "This very pair wasn't compared. In the check's Al₂O₃ on GaN, the insulator's conduction edge over the channel's valence edge is 0.13 eV above the median of 3 series of measurements (whose values span 0.8 eV), and the barrier for holes is within 0.1 eV of the median of 2 series of measurements (whose values span 0.8 eV). This design may miss by another amount.", "quench_ps": 13.8, "partly_crystallised": false, "strongest_bragg_peak_of_the_cations": 0.26, "barriers_ev": {"electrons": 2.885, "holes": 1.829}, "r2scan_gap_at_one_k_point_ev": 2.12, "largest_force_left_ev_angstrom": 0.127, "structure_from_learned_potential": {"lattice_angstrom": [[9.567, 5.524, 0.0], [-9.567, 5.524, 0.0], [0.0, 0.0, 47.025]], "sites_fractional": [["Ga", 0.0037, 0.5011, 0.5962], ["Ga", 0.1732, 0.8342, 0.5965], ["Ga", 0.0004, 0.0007, 0.5955], ["Ga", 0.1648, 0.3322, 0.596], ["Ga", 0.3334, 0.6642, 0.5972], ["Ga", 0.3363, 0.169, 0.5956], ["Ga", 0.5038, 0.4927, 0.6003], ["Ga", 0.6698, 0.8405, 0.5984], ["Ga", 0.502, 0.0011, 0.5936], ["Ga", 0.663, 0.3262, 0.5958], ["Ga", 0.833, 0.6651, 0.5917], ["Ga", 0.8362, 0.1705, 0.5942], ["N", 0.1706, 0.6674, 0.5823], ["N", 0.3367, 0.0028, 0.5818], ["N", 0.165, 0.1658, 0.582], ["N", 0.3382, 0.4972, 0.5848], ["N", 0.5021, 0.8315, 0.5832], ["N", 0.502, 0.3345, 0.5817], ["N", 0.6667, 0.6702, 0.5855], ["N", 0.8338, 0.9995, 0.5825], ["N", 0.6677, 0.1657, 0.5809], ["N", 0.8325, 0.4983, 0.5835], ["N", 0.0016, 0.832, 0.5837], ["N", 0.0016, 0.3342, 0.5815], ["Ga", 0.1677, 0.6668, 0.5414], ["Ga", 0.3339, 0.0009, 0.5409], ["Ga", 0.1668, 0.1671, 0.5412], ["Ga", 0.3344, 0.4993, 0.5425], ["Ga", 0.5001, 0.8325, 0.5415], ["Ga", 0.4998, 0.3337, 0.5413], ["Ga", 0.6646, 0.6669, 0.5419], ["Ga", 0.8331, 0.9997, 0.5412], ["Ga", 0.6666, 0.1668, 0.5403], ["Ga", 0.8332, 0.4982, 0.5411], ["Ga", 0.0017, 0.8344, 0.5411], ["Ga", 0.0007, 0.3334, 0.5408], ["N", 0.0, 0.5, 0.5278], ["N", 0.1667, 0.8333, 0.5278], ["N", 0.0, 0.0, 0.5278], ["N", 0.1667, 0.3333, 0.5278], ["N", 0.3333, 0.6667, 0.5278], ["N", 0.3333, 0.1667, 0.5278], ["N", 0.5, 0.5, 0.5278], ["N", 0.6667, 0.8333, 0.5278], ["N", 0.5, 0.0, 0.5278], ["N", 0.6667, 0.3333, 0.5278], ["N", 0.8333, 0.6667, 0.5278], ["N", 0.8333, 0.1667, 0.5278], ["Ga", 0.0, 0.5, 0.4862], ["Ga", 0.1667, 0.8333, 0.4862], ["Ga", 0.0, 0.0, 0.4862], ["Ga", 0.1667, 0.3333, 0.4862], ["Ga", 0.3333, 0.6667, 0.4862], ["Ga", 0.3333, 0.1667, 0.4862], ["Ga", 0.5, 0.5, 0.4862], ["Ga", 0.6667, 0.8333, 0.4862], ["Ga", 0.5, 0.0, 0.4862], ["Ga", 0.6667, 0.3333, 0.4862], ["Ga", 0.8333, 0.6667, 0.4862], ["Ga", 0.8333, 0.1667, 0.4862], ["N", 0.1667, 0.6667, 0.4726], ["N", 0.3333, 1.0, 0.4726], ["N", 0.1667, 0.1667, 0.4726], ["N", 0.3333, 0.5, 0.4726], ["N", 0.5, 0.8333, 0.4726], ["N", 0.5, 0.3333, 0.4726], ["N", 0.6667, 0.6667, 0.4726], ["N", 0.8333, 1.0, 0.4726], ["N", 0.6667, 0.1667, 0.4726], ["N", 0.8333, 0.5, 0.4726], ["N", 0.0, 0.8333, 0.4726], ["N", 1.0, 0.3333, 0.4726], ["Ga", 0.1667, 0.6667, 0.431], ["Ga", 0.3333, 1.0, 0.431], ["Ga", 0.1667, 0.1667, 0.431], ["Ga", 0.3333, 0.5, 0.431], ["Ga", 0.5, 0.8333, 0.431], ["Ga", 0.5, 0.3333, 0.431], ["Ga", 0.6667, 0.6667, 0.431], ["Ga", 0.8333, 1.0, 0.431], ["Ga", 0.6667, 0.1667, 0.431], ["Ga", 0.8333, 0.5, 0.431], ["Ga", 0.0, 0.8333, 0.431], ["Ga", 1.0, 0.3333, 0.431], ["N", 0.0, 0.5, 0.4174], ["N", 0.1667, 0.8333, 0.4174], ["N", 0.0, 0.0, 0.4174], ["N", 0.1667, 0.3333, 0.4174], ["N", 0.3333, 0.6667, 0.4174], ["N", 0.3333, 0.1667, 0.4174], ["N", 0.5, 0.5, 0.4174], ["N", 0.6667, 0.8333, 0.4174], ["N", 0.5, 0.0, 0.4174], ["N", 0.6667, 0.3333, 0.4174], ["N", 0.8333, 0.6667, 0.4174], ["N", 0.8333, 0.1667, 0.4174], ["Ga", 0.0, 0.5, 0.3757], ["Ga", 0.1667, 0.8333, 0.3757], ["Ga", 0.0, 0.0, 0.3757], ["Ga", 0.1667, 0.3333, 0.3757], ["Ga", 0.3333, 0.6667, 0.3757], ["Ga", 0.3333, 0.1667, 0.3757], ["Ga", 0.5, 0.5, 0.3757], ["Ga", 0.6667, 0.8333, 0.3757], ["Ga", 0.5, 0.0, 0.3757], ["Ga", 0.6667, 0.3333, 0.3757], ["Ga", 0.8333, 0.6667, 0.3757], ["Ga", 0.8333, 0.1667, 0.3757], ["N", 0.1667, 0.6667, 0.3621], ["N", 0.3333, 1.0, 0.3621], ["N", 0.1667, 0.1667, 0.3621], ["N", 0.3333, 0.5, 0.3621], ["N", 0.5, 0.8333, 0.3621], ["N", 0.5, 0.3333, 0.3621], ["N", 0.6667, 0.6667, 0.3621], ["N", 0.8333, 1.0, 0.3621], ["N", 0.6667, 0.1667, 0.3621], ["N", 0.8333, 0.5, 0.3621], ["N", 0.0, 0.8333, 0.3621], ["N", 1.0, 0.3333, 0.3621], ["H", 0.3333, 1.0, 0.3404], ["H", 0.1667, 0.1667, 0.3404], ["H", 0.3333, 0.5, 0.3404], ["H", 0.5, 0.8333, 0.3404], ["H", 0.6667, 0.6667, 0.3404], ["H", 0.6667, 0.1667, 0.3404], ["H", 0.8333, 0.5, 0.3404], ["H", 0.0, 0.8333, 0.3404], ["H", 1.0, 0.3333, 0.3404], ["Ga", 0.0035, 0.5019, 0.0012], ["Ga", 0.1662, 0.8346, 0.0007], ["Ga", 0.9974, 0.9981, 0.0018], ["Ga", 0.1632, 0.3314, 0.9999], ["Ga", 0.3368, 0.671, 0.9969], ["Ga", 0.331, 0.1765, 0.9995], ["Ga", 0.5095, 0.5062, 0.0008], ["Ga", 0.6722, 0.8367, 0.0004], ["Ga", 0.5088, 0.0028, 0.9974], ["Ga", 0.6673, 0.3371, 0.0003], ["Ga", 0.8371, 0.668, 0.9992], ["Ga", 0.84, 0.1724, 0.0042], ["N", 0.172, 0.6686, 0.0136], ["N", 0.3388, 0.0064, 0.0098], ["N", 0.1652, 0.1685, 0.0153], ["N", 0.3362, 0.5022, 0.011], ["N", 0.5007, 0.8358, 0.0125], ["N", 0.5016, 0.3353, 0.014], ["N", 0.6739, 0.6703, 0.0141], ["N", 0.8337, 0.0032, 0.0154], ["N", 0.6649, 0.1688, 0.0137], ["N", 0.8351, 0.5003, 0.0136], ["N", 0.9989, 0.8312, 0.0147], ["N", 0.0072, 0.3415, 0.0159], ["Ga", 0.168, 0.6667, 0.0549], ["Ga", 0.3347, 0.0014, 0.0539], ["Ga", 0.1664, 0.167, 0.0557], ["Ga", 0.3333, 0.5005, 0.0541], ["Ga", 0.4997, 0.8337, 0.0544], ["Ga", 0.5, 0.3332, 0.0553], ["Ga", 0.6684, 0.6674, 0.0553], ["Ga", 0.8334, 0.9998, 0.0561], ["Ga", 0.6653, 0.1666, 0.0552], ["Ga", 0.8337, 0.5002, 0.0552], ["Ga", 0.9993, 0.8326, 0.0555], ["Ga", 0.0018, 0.3351, 0.0564], ["N", 0.0, 0.5, 0.0688], ["N", 0.1667, 0.8333, 0.0688], ["N", 0.0, 0.0, 0.0688], ["N", 0.1667, 0.3333, 0.0688], ["N", 0.3333, 0.6667, 0.0688], ["N", 0.3333, 0.1667, 0.0688], ["N", 0.5, 0.5, 0.0688], ["N", 0.6667, 0.8333, 0.0688], ["N", 0.5, 0.0, 0.0688], ["N", 0.6667, 0.3333, 0.0688], ["N", 0.8333, 0.6667, 0.0688], ["N", 0.8333, 0.1667, 0.0688], ["Ga", 0.0, 0.5, 0.1105], ["Ga", 0.1667, 0.8333, 0.1105], ["Ga", 0.0, 0.0, 0.1105], ["Ga", 0.1667, 0.3333, 0.1105], ["Ga", 0.3333, 0.6667, 0.1105], ["Ga", 0.3333, 0.1667, 0.1105], ["Ga", 0.5, 0.5, 0.1105], ["Ga", 0.6667, 0.8333, 0.1105], ["Ga", 0.5, 0.0, 0.1105], ["Ga", 0.6667, 0.3333, 0.1105], ["Ga", 0.8333, 0.6667, 0.1105], ["Ga", 0.8333, 0.1667, 0.1105], ["N", 0.1667, 0.6667, 0.1241], ["N", 0.3333, 1.0, 0.1241], ["N", 0.1667, 0.1667, 0.1241], ["N", 0.3333, 0.5, 0.1241], ["N", 0.5, 0.8333, 0.1241], ["N", 0.5, 0.3333, 0.1241], ["N", 0.6667, 0.6667, 0.1241], ["N", 0.8333, 1.0, 0.1241], ["N", 0.6667, 0.1667, 0.1241], ["N", 0.8333, 0.5, 0.1241], ["N", 0.0, 0.8333, 0.1241], ["N", 1.0, 0.3333, 0.1241], ["Ga", 0.1667, 0.6667, 0.1657], ["Ga", 0.3333, 1.0, 0.1657], ["Ga", 0.1667, 0.1667, 0.1657], ["Ga", 0.3333, 0.5, 0.1657], ["Ga", 0.5, 0.8333, 0.1657], ["Ga", 0.5, 0.3333, 0.1657], ["Ga", 0.6667, 0.6667, 0.1657], ["Ga", 0.8333, 1.0, 0.1657], ["Ga", 0.6667, 0.1667, 0.1657], ["Ga", 0.8333, 0.5, 0.1657], ["Ga", 0.0, 0.8333, 0.1657], ["Ga", 1.0, 0.3333, 0.1657], ["N", 0.0, 0.5, 0.1793], ["N", 0.1667, 0.8333, 0.1793], ["N", 0.0, 0.0, 0.1793], ["N", 0.1667, 0.3333, 0.1793], ["N", 0.3333, 0.6667, 0.1793], ["N", 0.3333, 0.1667, 0.1793], ["N", 0.5, 0.5, 0.1793], ["N", 0.6667, 0.8333, 0.1793], ["N", 0.5, 0.0, 0.1793], ["N", 0.6667, 0.3333, 0.1793], ["N", 0.8333, 0.6667, 0.1793], ["N", 0.8333, 0.1667, 0.1793], ["Ga", 0.0, 0.5, 0.2209], ["Ga", 0.1667, 0.8333, 0.2209], ["Ga", 0.0, 0.0, 0.2209], ["Ga", 0.1667, 0.3333, 0.2209], ["Ga", 0.3333, 0.6667, 0.2209], ["Ga", 0.3333, 0.1667, 0.2209], ["Ga", 0.5, 0.5, 0.2209], ["Ga", 0.6667, 0.8333, 0.2209], ["Ga", 0.5, 0.0, 0.2209], ["Ga", 0.6667, 0.3333, 0.2209], ["Ga", 0.8333, 0.6667, 0.2209], ["Ga", 0.8333, 0.1667, 0.2209], ["N", 0.1667, 0.6667, 0.2345], ["N", 0.3333, 1.0, 0.2345], ["N", 0.1667, 0.1667, 0.2345], ["N", 0.3333, 0.5, 0.2345], ["N", 0.5, 0.8333, 0.2345], ["N", 0.5, 0.3333, 0.2345], ["N", 0.6667, 0.6667, 0.2345], ["N", 0.8333, 1.0, 0.2345], ["N", 0.6667, 0.1667, 0.2345], ["N", 0.8333, 0.5, 0.2345], ["N", 0.0, 0.8333, 0.2345], ["N", 1.0, 0.3333, 0.2345], ["H", 0.3333, 1.0, 0.2562], ["H", 0.1667, 0.1667, 0.2562], ["H", 0.3333, 0.5, 0.2562], ["H", 0.5, 0.8333, 0.2562], ["H", 0.6667, 0.6667, 0.2562], ["H", 0.6667, 0.1667, 0.2562], ["H", 0.8333, 0.5, 0.2562], ["H", 0.0, 0.8333, 0.2562], ["H", 1.0, 0.3333, 0.2562], ["O", 0.5155, 0.8927, 0.7312], ["Al", 0.8442, 0.1503, 0.6989], ["O", 0.0206, 0.4953, 0.6332], ["Al", 0.126, 0.1523, 0.9488], ["O", 0.7314, 0.7641, 0.8685], ["O", 0.468, 0.6459, 0.6851], ["O", 0.3792, 0.0355, 0.6816], ["Al", 0.5961, 0.4353, 0.7178], ["Al", 0.3739, 0.2942, 0.758], ["Al", 0.4077, 0.0656, 0.8039], ["O", 0.9806, 0.5721, 0.813], ["Si", 0.1736, 0.7547, 0.8945], ["O", 0.5342, 0.4992, 0.8661], ["Al", 0.2983, 0.5354, 0.7682], ["O", 0.0063, 0.7091, 0.6965], ["Al", 0.3509, 0.0421, 0.862], ["Al", 0.8654, 0.8735, 0.8422], ["Si", 0.3589, 0.6519, 0.9258], ["Si", 0.6386, 0.0761, 0.8467], ["O", 0.484, 0.0912, 0.7315], ["O", 0.7172, 0.4917, 0.803], ["Al", 0.0765, 0.0909, 0.7118], ["O", 0.7922, 0.5568, 0.8563], ["O", 0.2977, 0.1617, 0.7292], ["Al", 0.3244, 0.0328, 0.7508], ["Al", 0.3202, 0.7581, 0.7935], ["Si", 0.0637, 0.7979, 0.7263], ["O", 0.436, 0.7057, 0.7798], ["O", 0.2619, 0.6796, 0.9032], ["O", 0.0114, 0.5155, 0.9593], ["Si", 0.8472, 0.6457, 0.684], ["O", 0.6804, 0.0612, 0.6808], ["O", 0.284, 0.7305, 0.8285], ["O", 0.5408, 0.3266, 0.6846], ["Al", 0.8125, 0.071, 0.7979], ["O", 0.5443, 0.5044, 0.9624], ["O", 0.0372, 0.6914, 0.9151], ["O", 0.3221, 0.1785, 0.8696], ["O", 0.8524, 0.2323, 0.9681], ["O", 0.1282, 0.7947, 0.9636], ["O", 0.6256, 0.287, 0.6333], ["Si", 0.4494, 0.5816, 0.7168], ["Si", 0.6929, 0.5925, 0.8762], ["Al", 0.6648, 0.4858, 0.9394], ["O", 0.6826, 0.8345, 0.9629], ["O", 0.0893, 0.4534, 0.8546], ["Al", 0.0904, 0.8565, 0.8435], ["Al", 0.4075, 0.931, 0.7094], ["O", 0.8462, 0.6231, 0.9591], ["Al", 0.8599, 0.9235, 0.6597], ["O", 0.8084, 0.1678, 0.6325], ["O", 0.1985, 0.5125, 0.6782], ["O", 0.2356, 0.3383, 0.8735], ["O", 0.0915, 0.7139, 0.8628], ["O", 0.9088, 0.0341, 0.6898], ["Al", 0.0101, 0.5575, 0.7704], ["O", 0.8373, 0.7632, 0.6658], ["O", 0.1462, 0.1439, 0.9138], ["O", 0.3385, 0.1448, 0.7805], ["O", 0.196, 0.1525, 0.6819], ["O", 0.3038, 0.2361, 0.9635], ["Si", 0.6759, 0.0377, 0.6475], ["Al", 0.3931, 0.3906, 0.9422], ["Al", 0.6309, 0.9114, 0.939], ["O", 0.2937, 0.5458, 0.7295], ["Si", 0.8443, 0.586, 0.8235], ["O", 0.3544, 0.9212, 0.78], ["O", 0.8502, 0.9596, 0.815], ["O", 0.3149, 0.1812, 0.6329], ["O", 0.3502, 0.6984, 0.9579], ["O", 0.5774, 0.6815, 0.7368], ["O", 0.2383, 0.8769, 0.7277], ["O", 0.9239, 0.7623, 0.8249], ["O", 0.964, 0.3166, 0.6858], ["O", 0.351, 0.5037, 0.9245], ["Al", 0.9933, 0.353, 0.9429], ["O", 0.0102, 0.6965, 0.7537], ["O", 0.6778, 0.9728, 0.7722], ["Al", 0.3504, 0.9234, 0.6536], ["O", 0.5664, 0.3682, 0.7526], ["O", 0.7044, 0.9028, 0.6392], ["O", 0.6625, 0.3359, 0.9589], ["O", 0.7416, 0.9881, 0.908], ["O", 0.5178, 0.9903, 0.6342], ["Al", 0.1203, 0.4085, 0.712], ["O", 0.1138, 0.3059, 0.9608], ["Al", 0.6694, 0.3515, 0.7796], ["O", 0.1797, 0.5926, 0.7797], ["Si", 0.3443, 0.6544, 0.6686], ["O", 0.4845, 0.3571, 0.9162], ["O", 0.0072, 0.0012, 0.9643], ["O", 0.7482, 0.1416, 0.822], ["Si", 0.1032, 0.3635, 0.8794], ["O", 0.4343, 0.4292, 0.7166], ["O", 0.747, 0.5849, 0.7114], ["Al", 0.1338, 0.1377, 0.8781], ["O", 0.5964, 0.9159, 0.8548], ["O", 0.2501, 0.9746, 0.8296], ["O", 0.7864, 0.5115, 0.6623], ["O", 0.0849, 0.4068, 0.9106], ["O", 0.0321, 0.9656, 0.8605], ["O", 0.32, 0.397, 0.7741], ["Al", 0.0545, 0.3936, 0.6545], ["O", 0.0751, 0.2391, 0.7239], ["Al", 0.7068, 0.2095, 0.9487], ["Al", 0.1631, 0.1653, 0.6464], ["Si", 0.9018, 0.2939, 0.7547], ["O", 0.9368, 0.2149, 0.7782], ["O", 0.3541, 0.8017, 0.6793], ["O", 0.9797, 0.1931, 0.8761], ["Si", 0.006, 0.6602, 0.9487], ["O", 0.0355, 0.9281, 0.7268], ["O", 0.5795, 0.0298, 0.9556], ["O", 0.3642, 0.6643, 0.6351], ["O", 0.779, 0.1818, 0.7328], ["O", 0.025, 0.4359, 0.7396], ["Al", 0.3632, 0.1786, 0.6928], ["O", 0.2058, 0.8514, 0.6335], ["O", 0.5177, 0.773, 0.9135], ["Si", 0.6238, 0.4027, 0.6536], ["O", 0.5582, 0.4866, 0.637], ["O", 0.4956, 0.0847, 0.8385], ["O", 0.7288, 0.5862, 0.9086], ["Al", 0.5693, 0.8099, 0.7559], ["O", 0.8275, 0.272, 0.9207], ["O", 0.8404, 0.3919, 0.7694], ["O", 0.5858, 0.1676, 0.7834], ["O", 0.2774, 0.9194, 0.8891], ["O", 0.6931, 0.1689, 0.8747], ["Al", 0.1211, 0.6025, 0.8381], ["Al", 0.4035, 0.3532, 0.8831], ["Al", 0.8218, 0.1612, 0.8937], ["O", 0.1334, 0.3053, 0.6358], ["Al", 0.6027, 0.0646, 0.7526], ["Al", 0.6351, 0.847, 0.8837], ["O", 0.0024, 0.0155, 0.6352]]}, "structure_after_r2scan": {"lattice_angstrom": [[9.567, 5.524, 0.0], [-9.567, 5.524, 0.0], [0.0, 0.0, 47.025]], "sites_fractional": [["Ga", 0.0014, 0.4995, 0.5963], ["Ga", 0.1711, 0.8325, 0.5966], ["Ga", 0.9981, 0.9986, 0.5954], ["Ga", 0.1622, 0.3304, 0.5963], ["Ga", 0.3313, 0.662, 0.5974], ["Ga", 0.334, 0.1678, 0.5962], ["Ga", 0.5017, 0.4912, 0.6004], ["Ga", 0.6676, 0.8384, 0.5983], ["Ga", 0.5, 0.9996, 0.5944], ["Ga", 0.6602, 0.3239, 0.5963], ["Ga", 0.8318, 0.6637, 0.5923], ["Ga", 0.8336, 0.1684, 0.5946], ["N", 0.1686, 0.6654, 0.5824], ["N", 0.3356, 0.002, 0.5823], ["N", 0.163, 0.1644, 0.5822], ["N", 0.336, 0.4954, 0.5849], ["N", 0.4998, 0.83, 0.5835], ["N", 0.4997, 0.3328, 0.5819], ["N", 0.6649, 0.6682, 0.5856], ["N", 0.8319, 0.9982, 0.5825], ["N", 0.6654, 0.1637, 0.5813], ["N", 0.8296, 0.4962, 0.5836], ["N", 0.0001, 0.8306, 0.5836], ["N", 0.9994, 0.3322, 0.5817], ["Ga", 0.1675, 0.6666, 0.5415], ["Ga", 0.334, 0.0011, 0.5413], ["Ga", 0.1667, 0.1671, 0.5413], ["Ga", 0.334, 0.499, 0.5426], ["Ga", 0.4998, 0.8326, 0.5418], ["Ga", 0.4996, 0.3335, 0.5415], ["Ga", 0.6645, 0.6667, 0.542], ["Ga", 0.833, 0.9998, 0.5413], ["Ga", 0.6663, 0.1665, 0.5407], ["Ga", 0.8328, 0.4981, 0.5413], ["Ga", 0.0014, 0.8341, 0.5412], ["Ga", 0.0004, 0.3331, 0.541], ["N", 0.0, 0.5, 0.5278], ["N", 0.1667, 0.8333, 0.5278], ["N", 0.0, 0.0, 0.5278], ["N", 0.1667, 0.3333, 0.5278], ["N", 0.3333, 0.6667, 0.5278], ["N", 0.3333, 0.1667, 0.5278], ["N", 0.5, 0.5, 0.5278], ["N", 0.6667, 0.8333, 0.5278], ["N", 0.5, 0.0, 0.5278], ["N", 0.6667, 0.3333, 0.5278], ["N", 0.8333, 0.6667, 0.5278], ["N", 0.8333, 0.1667, 0.5278], ["Ga", 0.0, 0.5, 0.4862], ["Ga", 0.1667, 0.8333, 0.4862], ["Ga", 0.0, 0.0, 0.4862], ["Ga", 0.1667, 0.3333, 0.4862], ["Ga", 0.3333, 0.6667, 0.4862], ["Ga", 0.3333, 0.1667, 0.4862], ["Ga", 0.5, 0.5, 0.4862], ["Ga", 0.6667, 0.8333, 0.4862], ["Ga", 0.5, 0.0, 0.4862], ["Ga", 0.6667, 0.3333, 0.4862], ["Ga", 0.8333, 0.6667, 0.4862], ["Ga", 0.8333, 0.1667, 0.4862], ["N", 0.1667, 0.6667, 0.4726], ["N", 0.3333, 1.0, 0.4726], ["N", 0.1667, 0.1667, 0.4726], ["N", 0.3333, 0.5, 0.4726], ["N", 0.5, 0.8333, 0.4726], ["N", 0.5, 0.3333, 0.4726], ["N", 0.6667, 0.6667, 0.4726], ["N", 0.8333, 1.0, 0.4726], ["N", 0.6667, 0.1667, 0.4726], ["N", 0.8333, 0.5, 0.4726], ["N", 0.0, 0.8333, 0.4726], ["N", 1.0, 0.3333, 0.4726], ["Ga", 0.1667, 0.6667, 0.431], ["Ga", 0.3333, 1.0, 0.431], ["Ga", 0.1667, 0.1667, 0.431], ["Ga", 0.3333, 0.5, 0.431], ["Ga", 0.5, 0.8333, 0.431], ["Ga", 0.5, 0.3333, 0.431], ["Ga", 0.6667, 0.6667, 0.431], ["Ga", 0.8333, 1.0, 0.431], ["Ga", 0.6667, 0.1667, 0.431], ["Ga", 0.8333, 0.5, 0.431], ["Ga", 0.0, 0.8333, 0.431], ["Ga", 1.0, 0.3333, 0.431], ["N", 0.0, 0.5, 0.4174], ["N", 0.1667, 0.8333, 0.4174], ["N", 0.0, 0.0, 0.4174], ["N", 0.1667, 0.3333, 0.4174], ["N", 0.3333, 0.6667, 0.4174], ["N", 0.3333, 0.1667, 0.4174], ["N", 0.5, 0.5, 0.4174], ["N", 0.6667, 0.8333, 0.4174], ["N", 0.5, 0.0, 0.4174], ["N", 0.6667, 0.3333, 0.4174], ["N", 0.8333, 0.6667, 0.4174], ["N", 0.8333, 0.1667, 0.4174], ["Ga", 0.0, 0.5, 0.3757], ["Ga", 0.1667, 0.8333, 0.3757], ["Ga", 0.0, 0.0, 0.3757], ["Ga", 0.1667, 0.3333, 0.3757], ["Ga", 0.3333, 0.6667, 0.3757], ["Ga", 0.3333, 0.1667, 0.3757], ["Ga", 0.5, 0.5, 0.3757], ["Ga", 0.6667, 0.8333, 0.3757], ["Ga", 0.5, 0.0, 0.3757], ["Ga", 0.6667, 0.3333, 0.3757], ["Ga", 0.8333, 0.6667, 0.3757], ["Ga", 0.8333, 0.1667, 0.3757], ["N", 0.1667, 0.6667, 0.3621], ["N", 0.3333, 1.0, 0.3621], ["N", 0.1667, 0.1667, 0.3621], ["N", 0.3333, 0.5, 0.3621], ["N", 0.5, 0.8333, 0.3621], ["N", 0.5, 0.3333, 0.3621], ["N", 0.6667, 0.6667, 0.3621], ["N", 0.8333, 1.0, 0.3621], ["N", 0.6667, 0.1667, 0.3621], ["N", 0.8333, 0.5, 0.3621], ["N", 0.0, 0.8333, 0.3621], ["N", 1.0, 0.3333, 0.3621], ["H", 0.3333, 1.0, 0.3404], ["H", 0.1667, 0.1667, 0.3404], ["H", 0.3333, 0.5, 0.3404], ["H", 0.5, 0.8333, 0.3404], ["H", 0.6667, 0.6667, 0.3404], ["H", 0.6667, 0.1667, 0.3404], ["H", 0.8333, 0.5, 0.3404], ["H", 0.0, 0.8333, 0.3404], ["H", 1.0, 0.3333, 0.3404], ["Ga", 0.0021, 0.5013, 0.0013], ["Ga", 0.1645, 0.8337, 0.0007], ["Ga", 0.9967, 0.9974, 0.0021], ["Ga", 0.1607, 0.3299, 0.9998], ["Ga", 0.3351, 0.6705, 0.9973], ["Ga", 0.3295, 0.1763, 0.9994], ["Ga", 0.5074, 0.5057, 0.0008], ["Ga", 0.6707, 0.8363, 0.0004], ["Ga", 0.5068, 0.0018, 0.9975], ["Ga", 0.6659, 0.3366, 0.0004], ["Ga", 0.8359, 0.6675, 0.9995], ["Ga", 0.838, 0.172, 0.0042], ["N", 0.1705, 0.6679, 0.0137], ["N", 0.337, 0.0061, 0.0099], ["N", 0.1644, 0.1683, 0.0154], ["N", 0.3343, 0.5013, 0.0111], ["N", 0.4994, 0.8353, 0.0128], ["N", 0.5003, 0.335, 0.014], ["N", 0.6725, 0.6698, 0.014], ["N", 0.8327, 0.0031, 0.0153], ["N", 0.6634, 0.1684, 0.0139], ["N", 0.834, 0.4999, 0.0137], ["N", 0.9977, 0.8304, 0.0149], ["N", 0.0053, 0.3409, 0.0159], ["Ga", 0.1678, 0.6666, 0.0549], ["Ga", 0.3345, 0.0014, 0.0538], ["Ga", 0.1663, 0.1671, 0.0557], ["Ga", 0.3329, 0.5003, 0.054], ["Ga", 0.4995, 0.8337, 0.0544], ["Ga", 0.4998, 0.3332, 0.0552], ["Ga", 0.6682, 0.6674, 0.0552], ["Ga", 0.8332, 0.9998, 0.0559], ["Ga", 0.665, 0.1665, 0.0553], ["Ga", 0.8335, 0.5002, 0.0552], ["Ga", 0.9991, 0.8324, 0.0556], ["Ga", 0.0017, 0.3351, 0.0563], ["N", 0.0, 0.5, 0.0688], ["N", 0.1667, 0.8333, 0.0688], ["N", 0.0, 0.0, 0.0688], ["N", 0.1667, 0.3333, 0.0688], ["N", 0.3333, 0.6667, 0.0688], ["N", 0.3333, 0.1667, 0.0688], ["N", 0.5, 0.5, 0.0688], ["N", 0.6667, 0.8333, 0.0688], ["N", 0.5, 0.0, 0.0688], ["N", 0.6667, 0.3333, 0.0688], ["N", 0.8333, 0.6667, 0.0688], ["N", 0.8333, 0.1667, 0.0688], ["Ga", 0.0, 0.5, 0.1105], ["Ga", 0.1667, 0.8333, 0.1105], ["Ga", 0.0, 0.0, 0.1105], ["Ga", 0.1667, 0.3333, 0.1105], ["Ga", 0.3333, 0.6667, 0.1105], ["Ga", 0.3333, 0.1667, 0.1105], ["Ga", 0.5, 0.5, 0.1105], ["Ga", 0.6667, 0.8333, 0.1105], ["Ga", 0.5, 0.0, 0.1105], ["Ga", 0.6667, 0.3333, 0.1105], ["Ga", 0.8333, 0.6667, 0.1105], ["Ga", 0.8333, 0.1667, 0.1105], ["N", 0.1667, 0.6667, 0.1241], ["N", 0.3333, 1.0, 0.1241], ["N", 0.1667, 0.1667, 0.1241], ["N", 0.3333, 0.5, 0.1241], ["N", 0.5, 0.8333, 0.1241], ["N", 0.5, 0.3333, 0.1241], ["N", 0.6667, 0.6667, 0.1241], ["N", 0.8333, 1.0, 0.1241], ["N", 0.6667, 0.1667, 0.1241], ["N", 0.8333, 0.5, 0.1241], ["N", 0.0, 0.8333, 0.1241], ["N", 1.0, 0.3333, 0.1241], ["Ga", 0.1667, 0.6667, 0.1657], ["Ga", 0.3333, 1.0, 0.1657], ["Ga", 0.1667, 0.1667, 0.1657], ["Ga", 0.3333, 0.5, 0.1657], ["Ga", 0.5, 0.8333, 0.1657], ["Ga", 0.5, 0.3333, 0.1657], ["Ga", 0.6667, 0.6667, 0.1657], ["Ga", 0.8333, 1.0, 0.1657], ["Ga", 0.6667, 0.1667, 0.1657], ["Ga", 0.8333, 0.5, 0.1657], ["Ga", 0.0, 0.8333, 0.1657], ["Ga", 1.0, 0.3333, 0.1657], ["N", 0.0, 0.5, 0.1793], ["N", 0.1667, 0.8333, 0.1793], ["N", 0.0, 0.0, 0.1793], ["N", 0.1667, 0.3333, 0.1793], ["N", 0.3333, 0.6667, 0.1793], ["N", 0.3333, 0.1667, 0.1793], ["N", 0.5, 0.5, 0.1793], ["N", 0.6667, 0.8333, 0.1793], ["N", 0.5, 0.0, 0.1793], ["N", 0.6667, 0.3333, 0.1793], ["N", 0.8333, 0.6667, 0.1793], ["N", 0.8333, 0.1667, 0.1793], ["Ga", 0.0, 0.5, 0.2209], ["Ga", 0.1667, 0.8333, 0.2209], ["Ga", 0.0, 0.0, 0.2209], ["Ga", 0.1667, 0.3333, 0.2209], ["Ga", 0.3333, 0.6667, 0.2209], ["Ga", 0.3333, 0.1667, 0.2209], ["Ga", 0.5, 0.5, 0.2209], ["Ga", 0.6667, 0.8333, 0.2209], ["Ga", 0.5, 0.0, 0.2209], ["Ga", 0.6667, 0.3333, 0.2209], ["Ga", 0.8333, 0.6667, 0.2209], ["Ga", 0.8333, 0.1667, 0.2209], ["N", 0.1667, 0.6667, 0.2345], ["N", 0.3333, 1.0, 0.2345], ["N", 0.1667, 0.1667, 0.2345], ["N", 0.3333, 0.5, 0.2345], ["N", 0.5, 0.8333, 0.2345], ["N", 0.5, 0.3333, 0.2345], ["N", 0.6667, 0.6667, 0.2345], ["N", 0.8333, 1.0, 0.2345], ["N", 0.6667, 0.1667, 0.2345], ["N", 0.8333, 0.5, 0.2345], ["N", 0.0, 0.8333, 0.2345], ["N", 1.0, 0.3333, 0.2345], ["H", 0.3333, 1.0, 0.2562], ["H", 0.1667, 0.1667, 0.2562], ["H", 0.3333, 0.5, 0.2562], ["H", 0.5, 0.8333, 0.2562], ["H", 0.6667, 0.6667, 0.2562], ["H", 0.6667, 0.1667, 0.2562], ["H", 0.8333, 0.5, 0.2562], ["H", 0.0, 0.8333, 0.2562], ["H", 1.0, 0.3333, 0.2562], ["O", 0.4977, 0.8825, 0.7316], ["Al", 0.8432, 0.1392, 0.7006], ["O", 0.0077, 0.4882, 0.6334], ["Al", 0.1208, 0.1482, 0.9488], ["O", 0.7197, 0.7582, 0.8691], ["O", 0.4489, 0.6291, 0.6855], ["O", 0.3651, 0.0244, 0.6822], ["Al", 0.5808, 0.4268, 0.7179], ["Al", 0.3577, 0.2843, 0.7579], ["Al", 0.3916, 0.0554, 0.804], ["O", 0.9632, 0.5626, 0.8136], ["Si", 0.1641, 0.7495, 0.8944], ["O", 0.5208, 0.4969, 0.8669], ["Al", 0.2784, 0.5225, 0.7685], ["O", 0.9879, 0.6951, 0.6975], ["Al", 0.3368, 0.0351, 0.8618], ["Al", 0.852, 0.8669, 0.8427], ["Si", 0.3498, 0.6478, 0.9262], ["Si", 0.6234, 0.0686, 0.8471], ["O", 0.4625, 0.0791, 0.7321], ["O", 0.7001, 0.4818, 0.8033], ["Al", 0.0657, 0.0792, 0.7124], ["O", 0.7759, 0.5468, 0.8567], ["O", 0.2738, 0.1474, 0.7296], ["Al", 0.3031, 0.0194, 0.7516], ["Al", 0.3001, 0.7463, 0.7936], ["Si", 0.0438, 0.7845, 0.7272], ["O", 0.4151, 0.6935, 0.7799], ["O", 0.2525, 0.675, 0.9036], ["O", 0.0058, 0.5118, 0.9595], ["Si", 0.8317, 0.6343, 0.6838], ["O", 0.6788, 0.0517, 0.6816], ["O", 0.2673, 0.721, 0.8286], ["O", 0.525, 0.3164, 0.685], ["Al", 0.7938, 0.0597, 0.7983], ["O", 0.5405, 0.5017, 0.9623], ["O", 0.0287, 0.6862, 0.9153], ["O", 0.3097, 0.172, 0.8695], ["O", 0.846, 0.229, 0.968], ["O", 0.1231, 0.7908, 0.9638], ["O", 0.6139, 0.2776, 0.6333], ["Si", 0.429, 0.5667, 0.7174], ["Si", 0.68, 0.5867, 0.8767], ["Al", 0.6644, 0.4869, 0.9401], ["O", 0.6759, 0.8326, 0.9629], ["O", 0.0748, 0.4461, 0.8549], ["Al", 0.0753, 0.8482, 0.8434], ["Al", 0.3873, 0.918, 0.7103], ["O", 0.8416, 0.6212, 0.9593], ["Al", 0.8534, 0.9132, 0.6591], ["O", 0.8036, 0.1627, 0.6329], ["O", 0.1814, 0.5033, 0.6784], ["O", 0.2226, 0.3309, 0.8736], ["O", 0.0785, 0.7077, 0.8631], ["O", 0.9, 0.0183, 0.6896], ["Al", 0.9907, 0.5449, 0.7711], ["O", 0.8294, 0.7507, 0.6637], ["O", 0.1325, 0.1354, 0.9137], ["O", 0.3231, 0.136, 0.7806], ["O", 0.1844, 0.146, 0.6823], ["O", 0.2993, 0.2342, 0.9634], ["Si", 0.673, 0.0317, 0.6483], ["Al", 0.3896, 0.3887, 0.9421], ["Al", 0.6202, 0.9063, 0.9391], ["O", 0.2725, 0.5296, 0.7297], ["Si", 0.8271, 0.5768, 0.8239], ["O", 0.3329, 0.9092, 0.7803], ["O", 0.832, 0.9495, 0.8156], ["O", 0.3077, 0.178, 0.6334], ["O", 0.3451, 0.6981, 0.9583], ["O", 0.5555, 0.6678, 0.7375], ["O", 0.2183, 0.8629, 0.7283], ["O", 0.9076, 0.7531, 0.8255], ["O", 0.9486, 0.3064, 0.6854], ["O", 0.3412, 0.4994, 0.9256], ["Al", 0.986, 0.3477, 0.9428], ["O", 0.9894, 0.6833, 0.7546], ["O", 0.6577, 0.9613, 0.7729], ["Al", 0.3452, 0.9155, 0.654], ["O", 0.5512, 0.358, 0.7527], ["O", 0.7003, 0.8969, 0.639], ["O", 0.6585, 0.3347, 0.9592], ["O", 0.7292, 0.9835, 0.908], ["O", 0.5138, 0.9841, 0.6353], ["Al", 0.0988, 0.3967, 0.7118], ["O", 0.1057, 0.2998, 0.9611], ["Al", 0.6521, 0.3403, 0.7801], ["O", 0.1597, 0.5788, 0.7803], ["Si", 0.3287, 0.6435, 0.669], ["O", 0.4729, 0.3507, 0.9156], ["O", 0.0062, 0.9969, 0.9647], ["O", 0.7335, 0.1338, 0.8224], ["Si", 0.0906, 0.3563, 0.8794], ["O", 0.4156, 0.4146, 0.7175], ["O", 0.7262, 0.5802, 0.7105], ["Al", 0.1217, 0.1306, 0.8779], ["O", 0.5813, 0.9087, 0.8555], ["O", 0.2345, 0.9671, 0.8297], ["O", 0.7721, 0.496, 0.6635], ["O", 0.0767, 0.4019, 0.9107], ["O", 0.0191, 0.9587, 0.8606], ["O", 0.3, 0.3837, 0.7742], ["Al", 0.0389, 0.3838, 0.6543], ["O", 0.0404, 0.2185, 0.723], ["Al", 0.7004, 0.2067, 0.9487], ["Al", 0.1549, 0.1605, 0.6467], ["Si", 0.8834, 0.2815, 0.7553], ["O", 0.9199, 0.2033, 0.7788], ["O", 0.3409, 0.7913, 0.68], ["O", 0.9657, 0.1867, 0.8763], ["Si", 0.0011, 0.6567, 0.9488], ["O", 0.0171, 0.9153, 0.7278], ["O", 0.5733, 0.0274, 0.9561], ["O", 0.3517, 0.6574, 0.6356], ["O", 0.7622, 0.1695, 0.7333], ["O", 0.0059, 0.4233, 0.7399], ["Al", 0.3492, 0.1675, 0.6933], ["O", 0.202, 0.8469, 0.6336], ["O", 0.5082, 0.7668, 0.9138], ["Si", 0.6101, 0.3914, 0.6539], ["O", 0.5482, 0.479, 0.6375], ["O", 0.4802, 0.075, 0.8384], ["O", 0.7207, 0.5831, 0.9089], ["Al", 0.5501, 0.7988, 0.7564], ["O", 0.8193, 0.2684, 0.9205], ["O", 0.823, 0.3794, 0.7703], ["O", 0.5686, 0.1561, 0.7835], ["O", 0.2678, 0.9143, 0.8894], ["O", 0.6765, 0.1619, 0.8751], ["Al", 0.1047, 0.5939, 0.8384], ["Al", 0.3911, 0.3465, 0.8828], ["Al", 0.8079, 0.156, 0.8934], ["O", 0.124, 0.2996, 0.636], ["Al", 0.5863, 0.0551, 0.7524], ["Al", 0.6235, 0.8408, 0.8839], ["O", 0.9969, 0.0094, 0.6351]]}, "definitions": "The barrier for holes is the channel's valence edge less the insulator's, and that for electrons is the insulator's conduction edge less the channel's. By our own rule, the glass's valence edge passes over one filled level for every 20 anions, which in oxides usually puts it 0.2 to 0.7 eV under the highest, and with nitrogen can put it further. Its conduction edge passes over up to as many empty levels that are spread over fewer than ten atoms.", "run_times": ["r²SCAN and HSE06 on the channel's crystal (4 atoms): 11 s on 16 vCPUs (Intel Xeon).", "melt, quench and vibrations of the glass with PET-MAD, 6 runs (122 atoms): 1,939 to 2,261 s each on 4 vCPUs (AMD EPYC, Intel Xeon).", "r²SCAN relaxation of the glass in the DFT code, 6 runs (122 atoms): 97 to 336 s each on 16 vCPUs (AMD EPYC, Intel Xeon).", "levels of the glass in the DFT code, once with HSE06 and twice with dielectric-dependent PBE0, 6 runs (122 atoms): 254 to 381 s each on 16 vCPUs (Intel Xeon).", "melt and quench of the insulator on the channel with PET-MAD, 10 runs (304 atoms): 1,506 to 1,748 s each on 16 vCPUs (AMD EPYC).", "r²SCAN relaxation of the stack in the DFT code, 10 runs (394 atoms): 277 to 868 s each on 16 vCPUs (AMD EPYC, Intel Xeon)."]}